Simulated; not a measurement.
{"material": "amorphous Hf₀.₉Ca₀.₁O₁.₉ on Si", "family": "amorphous insulators on silicon, germanium and other cubic channels", "design": {"channel": "Si", "host": "Hf", "guest": "Ca", "share": 0.1, "nitrogen": 0}, "what": "one cell of amorphous Hf₀.₉Ca₀.₁O₁.₉", "formula": "Ca3Hf31O65", "method": "Quenched from the melt with the learned potential PET-MAD, which also gave the vibrations, and relaxed with its cell in r²SCAN (our DFT code). The gap with vibrations is from one snapshot, so its difference from the gap at rest is noisy. A gap is at Γ. It passes over one filled level for every 20 anions, and up to as many empty ones that are spread over fewer than ten atoms. The optical permittivity is from r²SCAN in VASP.", "check_against_measurements": {"summary": "This method failed its check, against internal photoemission from one group on 12 channels and photoemission from seven groups on silicon. Between channels, a change in the insulator's conduction edge over the channel's valence edge was 0.68 eV off (root mean square), where 0.5 was allowed and predicting no change gives 0.70. A change of insulator was 0.69 eV off for electrons, against 0.64, and 0.87 for holes, against 0.92. Without silica, both were about twice as far off as predicting no change. Against internal photoemission, the conduction edges of insulators other than silica lay 0.5 eV too low on silicon, on average, and 0.5 eV too high on germanium. Barriers for holes were 0.7 eV too high on average, and Al₂O₃'s and HfO₂'s on silicon 0.9 to 2.3 eV too high. Nine of the alloy channels weren't compared, SiGe among them. The channel's gap, which the barrier for electrons subtracts, is unchecked, as are the density, the permittivity and the bonds.", "properties": {}}, "caveats": ["By our own rule, a cell is partly crystallised if its cations' strongest Bragg peak is over half a perfect crystal's. Glassy ones have 0.15 to 0.4 of it, and some lie between.", "The hybrid's gaps of these glasses can miss those of real films by about 2 eV either way. Silica's is 9.9 eV against a measured 8.9 (Afanas'ev and Stesmans, 2000)."], "quench_ps": 13.8, "partly_crystallised": false, "density_g_cm3": 8.532, "optical_permittivity_zz": 3.997, "gap_ev": {"r2scan": 4.625, "hse06": 5.726, "dielectric_dependent_pbe0": 6.489, "dielectric_dependent_pbe0_with_vibrations": 6.151}, "cations": {"Ca": {"anions_around": 7.0, "median_bond_angstrom": 2.419}, "Hf": {"anions_around": 6.29, "median_bond_angstrom": 2.1}}, "largest_force_left_ev_angstrom": 0.031, "structure_from_learned_potential": {"lattice_angstrom": [[10.965, 0.0, 0.0], [0.0, 10.965, 0.0], [0.0, 0.0, 10.965]], "sites_fractional": [["O", 0.4775, 0.4072, 0.4626], ["O", 0.8632, 0.6086, 0.8746], ["O", 0.8795, 0.2796, 0.8981], ["Ca", 0.4616, 0.1879, 0.4228], ["Hf", 0.215, 0.2505, 0.2121], ["O", 0.7137, 0.7954, 0.0287], ["Hf", 0.3691, 0.8978, 0.5542], ["Hf", 0.2668, 0.9738, 0.1145], ["O", 0.4117, 0.3337, 0.8281], ["O", 0.4125, 0.0389, 0.0099], ["Hf", 0.1484, 0.1382, 0.4859], ["O", 0.9899, 0.2449, 0.5462], ["O", 0.3464, 0.1083, 0.2349], ["Hf", 0.9233, 0.8606, 0.5747], ["O", 0.9002, 0.3385, 0.155], ["O", 0.6396, 0.5459, 0.9017], ["O", 0.1076, 0.3524, 0.7999], ["Hf", 0.9923, 0.2321, 0.7344], ["O", 0.34, 0.7927, 0.1244], ["O", 0.86, 0.8791, 0.2342], ["Hf", 0.864, 0.9614, 0.8499], ["Hf", 0.4161, 0.1432, 0.7834], ["O", 0.5291, 0.3064, 0.2446], ["O", 0.3218, 0.4819, 0.621], ["O", 0.8681, 0.4282, 0.6353], ["O", 0.6832, 0.454, 0.1466], ["O", 0.9761, 0.7361, 0.4543], ["O", 0.9453, 0.4615, 0.3941], ["Hf", 0.4735, 0.7477, 0.2564], ["O", 0.1711, 0.5966, 0.4764], ["Hf", 0.9857, 0.7739, 0.141], ["O", 0.6578, 0.3496, 0.7521], ["Hf", 0.7445, 0.5209, 0.7505], ["O", 0.2635, 0.275, 0.4123], ["Ca", 0.5005, 0.4419, 0.0104], ["Hf", 0.9837, 0.206, 0.0401], ["Hf", 0.7095, 0.2128, 0.862], ["Hf", 0.9688, 0.5709, 0.5431], ["O", 0.1125, 0.3432, 0.0641], ["Hf", 0.8208, 0.3097, 0.4887], ["O", 0.7746, 0.8919, 0.7009], ["O", 0.8335, 0.1913, 0.3473], ["Hf", 0.2928, 0.4614, 0.4202], ["Hf", 0.2425, 0.349, 0.9203], ["Hf", 0.6871, 0.0419, 0.6094], ["Hf", 0.4865, 0.399, 0.6511], ["O", 0.3362, 0.9819, 0.7259], ["O", 0.6069, 0.2575, 0.0042], ["O", 0.8882, 0.0887, 0.1412], ["O", 0.6458, 0.1111, 0.1927], ["O", 0.8298, 0.1205, 0.7268], ["O", 0.4159, 0.7316, 0.6245], ["O", 0.431, 0.2202, 0.6241], ["O", 0.593, 0.0939, 0.7706], ["O", 0.6009, 0.5483, 0.646], ["O", 0.0651, 0.6044, 0.6949], ["Hf", 0.4839, 0.166, 0.117], ["Hf", 0.1711, 0.9965, 0.8119], ["O", 0.1461, 0.1162, 0.0944], ["O", 0.8846, 0.6156, 0.1449], ["Hf", 0.9301, 0.0383, 0.3205], ["O", 0.1707, 0.4244, 0.2734], ["O", 0.5492, 0.9437, 0.5418], ["O", 0.2216, 0.7206, 0.8162], ["O", 0.3096, 0.5224, 0.9618], ["O", 0.0861, 0.6603, 0.2538], ["O", 0.5459, 0.6234, 0.1356], ["O", 0.0086, 0.0852, 0.8809], ["O", 0.386, 0.5537, 0.2975], ["O", 0.5929, 0.6604, 0.375], ["O", 0.7438, 0.0396, 0.9573], ["O", 0.6775, 0.2051, 0.5342], ["O", 0.078, 0.1556, 0.3149], ["O", 0.0904, 0.6601, 0.012], ["O", 0.3472, 0.2951, 0.0775], ["O", 0.195, 0.814, 0.5697], ["O", 0.2481, 0.1574, 0.8662], ["Hf", 0.5669, 0.4922, 0.3021], ["Hf", 0.7202, 0.6173, 0.0466], ["O", 0.9439, 0.8404, 0.967], ["O", 0.1156, 0.8908, 0.2254], ["O", 0.3385, 0.8115, 0.3781], ["O", 0.8165, 0.9757, 0.4797], ["Hf", 0.0037, 0.484, 0.2239], ["O", 0.3015, 0.0473, 0.4778], ["Hf", 0.2646, 0.6936, 0.989], ["Hf", 0.1504, 0.7839, 0.3839], ["Hf", 0.2529, 0.6528, 0.6477], ["Ca", 0.6207, 0.731, 0.5626], ["O", 0.716, 0.3952, 0.3678], ["O", 0.0486, 0.963, 0.4553], ["O", 0.1124, 0.103, 0.6679], ["O", 0.0137, 0.8713, 0.7438], ["Hf", 0.7197, 0.9466, 0.1279], ["O", 0.5754, 0.8868, 0.2205], ["O", 0.1966, 0.8958, 0.9642], ["Hf", 0.0145, 0.7013, 0.8464], ["Hf", 0.729, 0.2824, 0.2128], ["O", 0.8303, 0.672, 0.6178]]}, "structure_after_r2scan": {"lattice_angstrom": [[11.101, -0.242, 0.227], [-0.242, 10.731, 0.188], [0.227, 0.188, 10.949]], "sites_fractional": [["O", 0.4769, 0.4096, 0.4594], ["O", 0.8622, 0.603, 0.8785], ["O", 0.877, 0.2824, 0.8951], ["Ca", 0.4615, 0.1875, 0.4282], ["Hf", 0.2152, 0.2531, 0.2116], ["O", 0.7387, 0.8179, 0.0067], ["Hf", 0.366, 0.8992, 0.5616], ["Hf", 0.2623, 0.9786, 0.1098], ["O", 0.4118, 0.3336, 0.8268], ["O", 0.414, 0.0517, 0.9981], ["Hf", 0.1452, 0.134, 0.488], ["O", 0.9914, 0.2444, 0.5425], ["O", 0.3406, 0.1031, 0.2308], ["Hf", 0.9143, 0.8513, 0.5832], ["O", 0.9011, 0.3444, 0.1458], ["O", 0.6394, 0.5631, 0.8952], ["O", 0.1059, 0.3434, 0.8136], ["Hf", 0.9862, 0.233, 0.7329], ["O", 0.3356, 0.7934, 0.1241], ["O", 0.8585, 0.8763, 0.2387], ["Hf", 0.8481, 0.9388, 0.8659], ["Hf", 0.416, 0.132, 0.7985], ["O", 0.5279, 0.3081, 0.2426], ["O", 0.3179, 0.473, 0.6188], ["O", 0.8696, 0.4217, 0.635], ["O", 0.6868, 0.4603, 0.1384], ["O", 0.9812, 0.7372, 0.4563], ["O", 0.948, 0.4618, 0.3868], ["Hf", 0.4673, 0.747, 0.2501], ["O", 0.1698, 0.5896, 0.4777], ["Hf", 0.9874, 0.7782, 0.148], ["O", 0.655, 0.351, 0.7511], ["Hf", 0.7412, 0.5244, 0.7444], ["O", 0.2673, 0.273, 0.4076], ["Ca", 0.5007, 0.4507, 0.0067], ["Hf", 0.985, 0.2106, 0.0333], ["Hf", 0.7095, 0.2114, 0.8602], ["Hf", 0.9752, 0.5663, 0.538], ["O", 0.1159, 0.3511, 0.0706], ["Hf", 0.8285, 0.3119, 0.4811], ["O", 0.7652, 0.8802, 0.7128], ["O", 0.835, 0.1908, 0.3449], ["Hf", 0.2947, 0.4598, 0.4193], ["Hf", 0.2468, 0.3462, 0.92], ["Hf", 0.686, 0.0383, 0.6184], ["Hf", 0.4837, 0.3967, 0.6505], ["O", 0.328, 0.9774, 0.7316], ["O", 0.6028, 0.2637, 0.9968], ["O", 0.8924, 0.0879, 0.1441], ["O", 0.649, 0.1184, 0.1913], ["O", 0.8286, 0.1139, 0.7305], ["O", 0.4096, 0.7267, 0.6258], ["O", 0.4401, 0.2121, 0.6312], ["O", 0.5919, 0.0845, 0.7786], ["O", 0.6001, 0.5501, 0.6431], ["O", 0.0578, 0.599, 0.6961], ["Hf", 0.487, 0.1687, 0.1194], ["Hf", 0.1569, 0.9963, 0.8145], ["O", 0.1455, 0.1208, 0.09], ["O", 0.8835, 0.6206, 0.1481], ["Hf", 0.9292, 0.0371, 0.3268], ["O", 0.1738, 0.428, 0.2748], ["O", 0.5458, 0.9479, 0.5441], ["O", 0.2147, 0.7156, 0.8161], ["O", 0.3152, 0.5261, 0.9526], ["O", 0.0898, 0.6643, 0.2552], ["O", 0.5574, 0.6351, 0.1282], ["O", 0.9993, 0.08, 0.8849], ["O", 0.3915, 0.5526, 0.2887], ["O", 0.5882, 0.6674, 0.3692], ["O", 0.7473, 0.0508, 0.9652], ["O", 0.6847, 0.204, 0.5395], ["O", 0.0773, 0.158, 0.3161], ["O", 0.0919, 0.641, 0.0211], ["O", 0.3502, 0.2974, 0.0755], ["O", 0.1941, 0.8082, 0.5711], ["O", 0.2436, 0.1535, 0.8675], ["Hf", 0.5722, 0.4961, 0.2991], ["Hf", 0.7293, 0.6255, 0.0365], ["O", 0.9625, 0.8328, 0.9706], ["O", 0.1165, 0.9006, 0.232], ["O", 0.3414, 0.8106, 0.379], ["O", 0.8123, 0.9668, 0.4859], ["Hf", 0.017, 0.4871, 0.2098], ["O", 0.2966, 0.0445, 0.4791], ["Hf", 0.2625, 0.6941, 0.9887], ["Hf", 0.1554, 0.7874, 0.3852], ["Hf", 0.2463, 0.6427, 0.6493], ["Ca", 0.6128, 0.7353, 0.5543], ["O", 0.7161, 0.3971, 0.3651], ["O", 0.044, 0.9656, 0.4646], ["O", 0.1136, 0.1109, 0.6715], ["O", 0.0036, 0.866, 0.7464], ["Hf", 0.7264, 0.9562, 0.1329], ["O", 0.5712, 0.8927, 0.2058], ["O", 0.198, 0.8901, 0.9652], ["Hf", 0.0205, 0.6917, 0.8536], ["Hf", 0.7326, 0.2904, 0.2127], ["O", 0.8299, 0.6664, 0.6153]]}, "run_times": ["r²SCAN and HSE06 on the channel's crystal in our DFT code (8 atoms): 26 s on 16 vCPUs (Intel Xeon).", "melt, quench and vibrations of the glass with PET-MAD, 6 runs (99 atoms): 1,165 to 2,119 s each on 4 vCPUs (AMD EPYC, Intel Xeon).", "r²SCAN relaxation of the glass in our DFT code, 6 runs (99 atoms): 106 to 568 s each on 16 vCPUs (AMD EPYC, Intel Xeon).", "levels of the glass in our DFT code, once with HSE06 and twice with dielectric-dependent PBE0, 6 runs (99 atoms): 459 to 1,024 s each on 16 vCPUs (AMD EPYC, Intel Xeon).", "melt and quench of the insulator on the channel with PET-MAD, 10 runs (217 atoms): 577 to 1,484 s each on 16 vCPUs (AMD EPYC, Intel Xeon).", "r²SCAN relaxation of the stack in our DFT code, 10 runs (217 atoms): 171 to 624 s each on 16 vCPUs (AMD EPYC, Intel Xeon)."]}